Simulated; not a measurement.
{"formula": "WCr2Ni9", "space_group": "P4/mmm", "property": "relaxed structure and formation energy", "method": {"name": "r²SCAN", "program": "dft", "known_error": "On magnetic metals in our tests, it missed measured formation enthalpies by 0.08 eV per atom and volumes by 2% on average. Its competing phases and elements may have used any of our builds. Put on one zero, their energies agreed within 0.13 meV per atom in nine of ten, but about one magnetic run in fifty ended in another state."}, "notes": ["A learned potential took the relaxation's first steps, and DFT finished it. No distortion of lower symmetry was looked for, except any that an order of spins or orbitals brings, so the crystal may be unstable against one.", "The values with spin–orbit coupling rest on a further run, with no atom moved and the spins started along c. All the others leave it out.", "The hull is built from a list of measured and predicted phases of these elements, in the same method. Most of those were relaxed by a learned potential and then loosely by DFT, which in a few left the potential's cell as it was.", "In our tests the cohesive energies of 22 transition metals missed by 0.4 eV per atom on average, and a compound carries its elements' errors in proportion.", "The states at the Fermi level are averaged over about 0.1 eV.", "A label such as Ni1 counts that element's sites, in the structure's order.", "The formation energy is relative to bcc W, antiferromagnetic bcc Cr and ferromagnetic fcc Ni.", "Our list of phases has no other structure of this formula, so none was compared.", "r²SCAN puts the magnetic metals Cr, Fe and Co too low in energy beside many of their compounds, so one that has been made can seem unstable, most of all where that element is among its competing phases. In our tests, the formation energies of CoSb, Co₂P, Zr₂Co, HfCo₂, FeGe, FeSi and Cr₃Si lay about 0.1 to 0.2 eV per atom above measured ones, but those of Pt's alloys with Cr or Fe (CrPt₃, FePt, FePt₃ and Fe₃Pt) lay about as far below.", "r²SCAN can give a metal moments that are too large, or that the real one lacks, and can choose the wrong order."], "structure": {"cell": {"a": 3.569, "c": 10.645}, "sites": [["W", "1a", 0, 0, 0], ["Cr", "2g", 0, 0, 0.34], ["Ni", "1c", 0.5, 0.5, 0], ["Ni", "2e", 0, 0.5, 0.5], ["Ni", "2h", 0.5, 0.5, 0.3322], ["Ni", "4i", 0, 0.5, 0.1651]], "relaxed_in": "r²SCAN", "before_relaxation": {"source": "a calculated one from the Alexandria database", "space_group": "P4/mmm", "cell": {"a": 3.597, "c": 10.753}, "sites": [["W", "1a", 0, 0, 0], ["Cr", "2g", 0, 0, 0.3405], ["Ni", "1c", 0.5, 0.5, 0], ["Ni", "2e", 0, 0.5, 0.5], ["Ni", "2h", 0.5, 0.5, 0.3329], ["Ni", "4i", 0, 0.5, 0.1664]]}}, "values": {"formation_energy_eV_per_atom": 0.014, "energy_above_hull_meV_per_atom": 40, "cohesive_energy_eV_per_atom": 4.72, "band_gap_eV": 0.0, "states_at_fermi_level_per_eV_per_atom": 0.82, "unenhanced_sommerfeld_coefficient_mJ_per_K2_per_mol_of_atoms": 1.94, "density_g_per_cm3": 9.99, "volume_Å3_per_atom": 11.3, "magnetic_order": "ferromagnetic", "kind_of_order_is_decided_in_this_method": true, "net_moment_μB_per_formula_unit": 6.26, "formation_energy_with_spin_orbit_eV_per_atom": 0.015, "band_gap_with_spin_orbit_eV": 0.0, "states_at_fermi_level_with_spin_orbit_per_eV_per_atom": 0.82, "dimensions_of_bonding": 3, "is_polar": false, "nearest_neighbours_Å": {"Cr–Ni": 2.47, "Ni–Ni": 2.5, "W–Ni": 2.5}, "neighbours": {"W": "12 Ni (8 at 2.50 and 4 at 2.52 Å) [cuboctahedron]", "Cr": "12 Ni (4 at 2.47, 4 at 2.53 and 4 at 2.58 Å) [cuboctahedron]", "Ni1": "8 Ni at 2.50 Å and 4 W at 2.52 Å [cuboctahedron]", "Ni2": "4 Cr at 2.47 Å and 8 Ni at 2.52 Å [cuboctahedron]", "Ni3": "8 Ni at 2.52 Å and 4 Cr at 2.53 Å [cuboctahedron]", "Ni4": "2 W at 2.50 Å, 8 Ni (2 at 2.50 and 6 at 2.52 Å) and 2 Cr at 2.58 Å [cuboctahedron]"}, "shortest_distances_of_other_pairs_Å": {"Cr–Cr": 3.41, "W–W": 3.57, "W–Cr": 3.62}, "lowest_mixture_of_other_formulas": [{"formula": "WNi4", "space_group": "I4/m", "share_of_atoms": 0.417, "formation_energy_eV_per_atom": -0.061, "structure_is_from": "the Materials Project"}, {"formula": "Ni", "share_of_atoms": 0.417}, {"formula": "Cr", "share_of_atoms": 0.167}], "energy_above_that_mixture_meV_per_atom": 40}, "run_times": {"relaxation_and_ground_state": ["The learned potential PET-OMat, first guess at the structure, which DFT may not use (12 atoms): 8 s on 4 vCPUs (AMD EPYC).", "r²SCAN single point, 4 runs (12 atoms): from 13 s (256 k-points, light settings) to 33 s (256 k-points, spin-polarised, light settings) on 4 vCPUs (Intel Xeon), summing to 96 s.", "r²SCAN single point, 14 runs (spin-polarised): from 9 s to 43 s (both of those: 24 atoms, 128 k-points, light settings) on 16 vCPUs, summing to 4.8 min.", "r²SCAN relaxation (12 atoms, 288 k-points, spin-polarised, 4 steps): 13 s on 16 vCPUs (Intel Xeon).", "r²SCAN single point with band energies (12 atoms, 784 k-points, bands at 164 k-points, spin-polarised): 35 s on 16 vCPUs (Intel Xeon).", "r²SCAN single point with density of states (12 atoms, 128 k-points, 1,024-point k-mesh for the density of states, spin-polarised): 9 s on 16 vCPUs (AMD EPYC).", "r²SCAN+SOC single point with density of states (12 atoms, 128 k-points, 1,024-point k-mesh for the density of states): 97 s on 16 vCPUs (Intel Xeon).", "Together these used 2.1 vCPU-hours."]}}